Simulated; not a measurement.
{"formula": "SrCa8Mg4", "space_group": "I4/mmm", "property": "electric field gradients and quadrupole couplings", "method": {"name": "r²SCAN", "program": "dft", "known_error": "In our tests on 74 crystals, none a known magnet or with a U, 83 quadrupole couplings lay typically 10% from the measured ones, but small ones can be far off, and in four salts with nearly degenerate d orbitals Fe's Mössbauer splittings were mostly 1.6 to 3 times too large."}, "notes": ["The gradients are for atoms at rest. Vzz is the tensor's principal value of largest size. A coupling is the size of eQVzz/h, for the isotope's tabulated quadrupole moment Q (Stone, IAEA, INDC(NDS)-0833, 2021). A site's number counts its element's sites in the structure's order.", "The gradients are those of the magnetic state, whose order, uneven filling of the orbitals or slight distortion can give a site a gradient or an asymmetry that the structure's symmetry forbids. Where it makes a site's atoms differ, the largest is given. An NQR line leaves out the hyperfine field of that order, which would split it."], "caution": "Some of these results are doubtful; see the notes after them.", "values": {"sites": {"Sr": {"Vzz_1e21_V_per_m2": -2.3, "asymmetry": 0.0, "isotope": "87Sr", "quadrupole_coupling_size_MHz": 17.0, "highest_NQR_line_MHz": 2.83}, "Ca1": {"Vzz_1e21_V_per_m2": 1.83, "asymmetry": 0.03, "isotope": "43Ca", "quadrupole_coupling_size_MHz": 1.81, "highest_NQR_line_MHz": 0.388}, "Ca2": {"Vzz_1e21_V_per_m2": -1.46, "asymmetry": 0.7, "isotope": "43Ca", "quadrupole_coupling_size_MHz": 1.44, "highest_NQR_line_MHz": 0.293}, "Mg": {"Vzz_1e21_V_per_m2": 0.46, "asymmetry": 0.54, "Vzz_axis": "at 39° to its shortest bond (to Mg)", "isotope": "25Mg", "quadrupole_coupling_size_MHz": 2.23, "highest_NQR_line_MHz": 0.636}}}, "structure": {"cell": {"a": 11.97, "c": 6.791}, "sites": [["Sr", "2a", 0, 0, 0], ["Ca", "8i", 0.3438, 0, 0], ["Ca", "8j", 0.2852, 0.5, 0], ["Mg", "8f", 0.25, 0.25, 0.25]], "relaxed_in": "r²SCAN", "starting_structure": "a calculated one from the Alexandria database"}, "ground_state": {"method": "r²SCAN", "program": "dft", "energy_above_hull_meV_per_atom": 49, "magnetic_order": "ferromagnetic", "kind_of_order_is_decided_in_this_method": false}, "notes_on_the_results": {"notes": ["At Sr, Ca1 and Ca2, a coarser mesh of k-points may change the gradient by up to a quarter, or by 0.04 × 10²¹ V/m² where it is small.", "The remaining notes are on the crystal's structure and ground state.", "The magnetic order is undecided, since no order with opposed spins was tried. DFT often gives a metal weak moments that the real one lacks, so this one's may not be real."]}, "run_times": {"this_property": ["r²SCAN single point with electric field gradients, 2 runs (13 atoms, spin-polarised): 34 s (180 k-points) and 45 s (384 k-points) on 16 vCPUs (AMD EPYC)."]}}